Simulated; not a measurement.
{"formula": "V12CrGe3", "space_group": "Pmmm", "property": "relaxed structure and formation energy", "method": {"name": "r²SCAN", "program": "dft", "known_error": "On magnetic metals in our tests, it missed measured formation enthalpies by 0.08 eV per atom and volumes by 2% on average. Its competing phases and elements may have used any of our builds. Put on one zero, their energies agreed within 0.13 meV per atom in nine of ten, but about one magnetic run in fifty ended in another state."}, "notes": ["A learned potential took the relaxation's first steps, and DFT finished it. No distortion of lower symmetry was looked for, except any that an order of spins or orbitals brings, so the crystal may be unstable against one.", "The hull is built from a list of measured and predicted phases of these elements, in the same method. Most of those were relaxed by a learned potential and then loosely by DFT, which in a few left the potential's cell as it was.", "In our tests the cohesive energies of 22 transition metals missed by 0.4 eV per atom on average, and a compound carries its elements' errors in proportion.", "The states at the Fermi level are averaged over about 0.1 eV.", "A label such as V1 counts that element's sites, in the structure's order.", "The formation energy is relative to bcc V, antiferromagnetic bcc Cr and diamond Ge.", "Our list of phases has no other structure of this formula, so none was compared.", "r²SCAN puts the magnetic metals Cr, Fe and Co too low in energy beside many of their compounds, so one that has been made can seem unstable, most of all where that element is among its competing phases. In our tests, the formation energies of CoSb, Co₂P, Zr₂Co, HfCo₂, FeGe, FeSi and Cr₃Si lay about 0.1 to 0.2 eV per atom above measured ones, but those of Pt's alloys with Cr or Fe (CrPt₃, FePt, FePt₃ and Fe₃Pt) lay about as far below.", "r²SCAN can give a metal moments that are too large, or that the real one lacks, and can choose the wrong order."], "structure": {"cell": {"a": 4.715, "b": 4.738, "c": 9.443}, "sites": [["V", "2i", 0.2563, 0, 0], ["V", "2j", 0.2505, 0, 0.5], ["V", "2r", 0, 0.5, 0.1193], ["V", "2r", 0, 0.5, 0.372], ["V", "4v", 0.5, 0.2572, 0.246], ["Cr", "1f", 0.5, 0.5, 0], ["Ge", "1h", 0.5, 0.5, 0.5], ["Ge", "2q", 0, 0, 0.2504]], "relaxed_in": "r²SCAN", "before_relaxation": {"source": "a calculated one from the Alexandria database", "space_group": "Pmmm", "cell": {"a": 4.741, "b": 4.753, "c": 9.473}, "sites": [["V", "2i", 0.2564, 0, 0], ["V", "2j", 0.2494, 0, 0.5], ["V", "2r", 0, 0.5, 0.1189], ["V", "2r", 0, 0.5, 0.3719], ["V", "4v", 0.5, 0.2562, 0.2444], ["Cr", "1f", 0.5, 0.5, 0], ["Ge", "1h", 0.5, 0.5, 0.5], ["Ge", "2q", 0, 0, 0.2502]]}}, "values": {"formation_energy_eV_per_atom": -0.288, "energy_above_hull_meV_per_atom": 5, "cohesive_energy_eV_per_atom": 4.74, "band_gap_eV": 0.0, "states_at_fermi_level_per_eV_per_atom": 0.87, "unenhanced_sommerfeld_coefficient_mJ_per_K2_per_mol_of_atoms": 2.05, "density_g_per_cm3": 6.94, "volume_Å3_per_atom": 13.18, "magnetic_order": "ferrimagnetic", "kind_of_order_is_decided_in_this_method": true, "net_moment_μB_per_formula_unit": 1.06, "dimensions_of_bonding": 3, "is_polar": false, "nearest_neighbours_Å": {"V–V": 2.25, "V–Cr": 2.59, "V–Ge": 2.63}, "neighbours": {"V1 and V3": "10 V (2 at 2.25 to 2.42 and 8 at 2.86 to 2.89 Å), 2 Cr at 2.61 to 2.63 Å and 2 Ge at 2.66 to 2.67 Å", "V2 and V4": "10 V (2 at 2.35 to 2.42 and 8 at 2.88 to 2.94 Å) and 4 Ge at 2.63 to 2.65 Å", "V5": "10 V (2 at 2.30 to 2.44 and 8 at 2.86 to 2.94 Å), 1 Cr at 2.59 Å and 3 Ge (2 at 2.65 and 1 at 2.66 Å)", "Cr": "12 V (4 at 2.59, 4 at 2.61 and 4 at 2.63 Å) [distorted icosahedron]", "Ge1 and Ge2": "12 V at 2.63 to 2.67 Å [icosahedron]"}, "lowest_mixture_of_other_formulas": [{"formula": "V3Ge", "space_group": "Pm-3n", "share_of_atoms": 0.562, "formation_energy_eV_per_atom": -0.384, "structure_is_from": "the Materials Project"}, {"formula": "V7Ge", "space_group": "Pm-3", "share_of_atoms": 0.375, "formation_energy_eV_per_atom": -0.205, "structure_is_by_analogy": true}, {"formula": "Cr", "share_of_atoms": 0.062}], "energy_above_that_mixture_meV_per_atom": 5}, "notes_on_the_results": {"notes": ["The relaxed crystal is itself among the listed phases, one from Alexandria."]}, "run_times": {"relaxation_and_ground_state": ["The learned potential PET-OMat, first guess at the structure, which DFT may not use (16 atoms): 9 s on 4 vCPUs (Intel Xeon).", "r²SCAN single point, 2 runs (16 atoms): 22 s (216 k-points, light settings) and 32 s (48 k-points, spin-polarised) on 4 vCPUs (AMD EPYC).", "r²SCAN single point, 24 runs: from 13 s (16 atoms, 216 k-points, spin-polarised, light settings) to 93 s (32 atoms, 224 k-points, spin-polarised) on 16 vCPUs (AMD EPYC), summing to 9.6 min.", "r²SCAN relaxation, 3 runs (16 atoms, 180 k-points): from 20 s (5 steps) to 45 s (spin-polarised, 8 steps) on 16 vCPUs (AMD EPYC), summing to 1.7 min.", "r²SCAN single point (16 atoms, 180 k-points, spin-polarised, light settings): 72 s on 16 vCPUs (AMD EPYC).", "r²SCAN single point with band energies (16 atoms, 448 k-points, bands at 207 k-points, spin-polarised): 48 s on 16 vCPUs (AMD EPYC).", "Together these used 3.6 vCPU-hours."]}}